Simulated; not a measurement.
{"formula": "Ca3Br5Cl", "space_group": "Cmmm", "property": "refractive index and optical absorption", "method": {"name": "r²SCAN+rVV10 by independent particles, moved to HSE06's gap, without excitons, local fields, phonons or spin–orbit coupling", "program": "dft", "known_error": "In our tests on 54 crystals with direct gaps over 1.2 eV, it missed the refractive index measured below the gap by 3% on average, while Abbe numbers were about a quarter too high, and absorption near the edge was often only half the measured."}, "notes": ["The onsets rest on HSE06's gap, which is too narrow in such halides, and leave out excitons, which lower a real edge and so take back part of that error. In our tests on five, that gap lay from 1.5 eV under the measured edge of absorption to 0.3 above it.", "The remaining notes are on the crystal's structure and ground state.", "The gap of a halide in r²SCAN+rVV10 is typically 25 to 35% too narrow, by our tests."], "values": {"refractive_index_at_long_wavelengths": 1.73, "electronic_permittivity": 3.0, "refractive_index_at_589_nm": 1.76, "refractive_index_at_589_nm_by_polarisation": {"along a": 1.76, "along b": 1.75, "along c": 1.78}, "birefringence_at_long_wavelengths": 0.03, "birefringence_at_589_nm": 0.032, "abbe_number": 37, "onset_of_direct_absorption_at_1_per_μm_eV": 6.37, "onset_above_band_gap_eV": 0.55, "onset_of_direct_absorption_at_10_per_μm_eV": 6.72, "direct_absorption_at_589_nm_per_μm": 0, "efficiency_of_an_ideal_solar_cell_0.5_μm_thick_by_direct_absorption_percent": 0.0}, "structure": {"cell": {"a": 9.581, "b": 28.035, "c": 4.304}, "sites": [["Ca", "2a", 0, 0, 0], ["Ca", "2c", 0.5, 0, 0.5], ["Ca", "4i", 0, 0.3407, 0], ["Ca", "4j", 0, 0.1695, 0.5], ["Br", "4g", 0.3014, 0, 0], ["Br", "4j", 0, 0.0671, 0.5], ["Br", "4j", 0, 0.2715, 0.5], ["Br", "8p", 0.1997, 0.1661, 0], ["Cl", "4j", 0, 0.4018, 0.5]], "relaxed_in": "r²SCAN+rVV10", "starting_structure": "a calculated one from the Alexandria database"}, "ground_state": {"method": "r²SCAN+rVV10", "program": "dft", "energy_above_hull_meV_per_atom": 15, "magnetic_order": "none"}, "notes_on_the_results": {"notes": ["Every transition is moved up by 0.83 eV, which makes the least direct gap 5.82 eV, as in HSE06. That is also its band gap.", "The transition across r²SCAN+rVV10's least direct gap, at Γ, is forbidden or nearly so: its Kane energy 2|p|²/m is under 0.01 eV. The first transition at that point whose mean Kane energy is 1 eV or more lies 0.54 eV higher.", "Direct absorption that is under 1 per μm, but can still matter in a thick piece, begins at the least direct gap of 5.82 eV.", "Some polarisation reaches 1 per μm at 6.25 eV, and at 6.58 eV all of them do, a spread of 0.33 eV. By axis, it is first reached at 6.25 eV along a, 6.39 eV along b and 6.58 eV along c.", "Up to 13 eV, the mean ε₂, smoothed by 0.1 eV, has peaks of 5.0 at 8.1 eV and 5.0 at 9.4 eV."]}, "run_times": {"this_property": ["HSE06 single point with band energies (18 atoms, 15 k-points, bands at 5 k-points): 16 s on 16 vCPUs (AMD EPYC).", "r²SCAN+rVV10 single point with independent-particle optics (18 atoms, 35 k-points, 202 bands, k·p interpolation between the k-points): 3.0 min on 4 vCPUs (Intel Xeon).", "r²SCAN+rVV10 single point with independent-particle optics (18 atoms, 35 k-points, 1 k-point for the optics, 85 empty bands): 74 s on 4 vCPUs (Intel Xeon).", "Together these used 21 vCPU-minutes."]}}